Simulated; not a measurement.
{"material": "amorphous Ta₆₈Si₁₃Ti₁₃Ga₆ oxide", "nominal_atomic_percent": {"Ga": 1.81, "O": 69.79, "Si": 3.93, "Ta": 20.54, "Ti": 3.93}, "how_its_cells_were_made": "The learned potential PET-MAD-S 1.6 cooled 6 melts of about 100 atoms (starting temperature 3900 to 4500 K) at 86 to 98 K/ps, with its pressure corrected to DFT's, to 45% of their starting temperature, and then to 300 K in a few ps. VASP, in r²SCAN+rVV10 without spin, then relaxed each glass's atoms and volume at 0 K. Springs kept the hot anions from pairing. So fast a quench leaves more disorder than a real glass has, and the composition may really crystallise or unmix.", "cell": "Number 1 of 6. One cell's values scatter about the glass's.", "atoms_in_the_cell": {"Ga": 2, "O": 69, "Si": 4, "Ta": 20, "Ti": 4}, "structure": {"method": "A learned potential's quench, last relaxed in r²SCAN+rVV10 by our DFT code.", "cubic_cell_side_angstrom": 11.212, "positions_angstrom": {"Ga": [[10.62, 7.39, 5.97], [7.38, 7.51, 9.83]], "O": [[0.38, 4.5, 4.27], [9.83, 9.78, 3.66], [10.23, 6.12, 11.14], [7.67, 5.71, 9.46], [3.9, 1.93, 0.35], [10.3, 4.18, 2.01], [1.33, 9.36, 7.58], [4.63, 8.63, 6.81], [7.75, 0.47, 3.42], [9.53, 4.69, 5.69], [2.89, 4.97, 7.47], [3.85, 8.3, 0.82], [8.05, 4.12, 3.75], [7.41, 6.22, 5.93], [1.58, 2.2, 3.73], [6.05, 6.25, 2.79], [4.36, 6.23, 5.29], [11.08, 9.66, 9.81], [5.59, 4.16, 4.61], [10.25, 8.65, 1.27], [5.07, 6.22, 8.97], [1.7, 4.17, 1.94], [5.07, 11.05, 5.13], [10.79, 3.55, 10.84], [5.1, 3.87, 10.3], [0.47, 0.1, 5.09], [2.8, 7.38, 8.79], [10.19, 6.86, 4.16], [5.63, 10.61, 0.7], [1.39, 8.14, 11.11], [2.06, 10.86, 10.41], [4.19, 1.08, 8.65], [2.78, 0.15, 6.5], [1.58, 5.29, 10.41], [6.85, 7.93, 7.97], [0.43, 8.63, 5.06], [0.61, 6.65, 1.94], [6.86, 8.71, 5.41], [5.8, 4.5, 7.11], [8.44, 0.08, 8.88], [0.62, 2.61, 6.15], [2.96, 4.35, 4.39], [3.69, 9.56, 9.2], [0.26, 7.27, 9.01], [7.68, 2.71, 6.14], [4.45, 4.04, 2.2], [4.14, 2.63, 6.2], [10.2, 1.82, 4.14], [9.73, 2.37, 8.01], [9.16, 8.03, 6.73], [6.86, 7.14, 0.56], [6.5, 1.79, 1.35], [8.85, 8.58, 10.13], [5.88, 8.61, 10.16], [0.6, 6.14, 6.63], [6.86, 4.51, 0.99], [5.13, 8.88, 3.07], [3.07, 9.19, 4.88], [1.42, 9.02, 2.64], [3.16, 6.6, 2.68], [10.71, 0.95, 10.05], [8.76, 0.06, 0.5], [8.8, 0.25, 6.19], [0.29, 4.31, 8.21], [8.64, 6.19, 2.3], [6.3, 0.66, 7.29], [7.36, 9.36, 1.93], [1.79, 2.32, 9.36], [7.17, 2.91, 8.79]], "Si": [[7.58, 7.74, 6.51], [7.18, 5.95, 1.65], [0.49, 1.71, 4.82], [1.7, 3.82, 3.52]], "Ta": [[5.68, 8.77, 1.09], [7.28, 0.01, 1.59], [7.93, 1.55, 7.69], [1.84, 9.12, 9.44], [3.07, 1.17, 10.09], [5.39, 3.2, 0.87], [4.5, 0.94, 6.71], [4.77, 8.08, 8.58], [7.21, 4.37, 5.48], [5.05, 9.22, 4.91], [10.52, 7.91, 10.72], [1.51, 5.88, 8.59], [0.36, 4.95, 0.75], [9.65, 5.04, 3.51], [1.68, 9.93, 5.84], [4.44, 5.54, 3.5], [6.23, 4.64, 9.0], [9.27, 0.2, 4.46], [11.1, 2.62, 9.29], [10.9, 8.33, 3.01]], "Ti": [[11.16, 4.36, 6.29], [2.27, 7.79, 1.6], [9.57, 10.77, 10.11], [4.08, 4.57, 6.19]]}}, "density": {"method": "The volume that VASP's r²SCAN+rVV10 gave after the learned potential's quench.", "known_error": "It was 4% from the measured density (root mean square) in 45 oxide glasses and dense films.", "g_per_cm3": 6.09}, "thermal_conductivity": {"method": "Calculated by the harmonic theory of Allen and Feldman, in r²SCAN+rVV10 without spin, by our plane-wave PAW DFT code. That relaxed the cell's atoms again at its volume, to 0.003 eV/Å, and found its force constants by perturbation theory, at 500 eV and Γ. They were interpolated to 4×4×4 wavevectors, with the long-ranged forces of the Born charges. A mode's diffusivity sums its couplings to the others by the heat flux, and we gave that sum's delta function a Gaussian's standard deviation of 1.2 meV, which is four spacings of the lower half of the modes. The modes have Bose–Einstein statistics, and the structure is frozen at every temperature. Anharmonicity, the long free paths of sound waves, any electrons' heat and a film's interfaces are left out.", "known_error": "It usually reads low, and it failed its check on films. For about 55 bulk oxide glasses at room temperature, it gave a median 0.8 of the measured value, and 0.65 to 1.1 for eight in ten. About a quarter of those were measured as diffusivities, which we multiplied by our own heat capacities. For 19 oxide and nitride films the median was 0.8 too, but that range was 0.5 to 1.6, and it predicted the changes between one laboratory's films no better than assuming none. In–Zn and In–Ga–Zn oxides read 0.45 to 0.75, and no oxide of Hf or Zr could be checked. Other temperatures are nearly unchecked, and the cold values can be much lower still, as Si₃N₄'s was at 100 K.", "at_300_k_w_per_m_k": 0.645, "along_x_y_and_z_at_300_k_w_per_m_k": [0.629, 0.627, 0.679], "by_temperature_w_per_m_k": {"100 K": 0.35, "150 K": 0.461, "200 K": 0.54, "250 K": 0.6, "300 K": 0.645, "400 K": 0.708, "500 K": 0.746, "600 K": 0.771}}, "dielectric_response": {"method": "Perturbation theory in r²SCAN+rVV10 by our DFT code, on a shifted 2×2×2 mesh, with the ions' part from the harmonic modes at Γ. One soft mode can dominate that part in a cell.", "known_error": "These weren't themselves checked against measurements. In 356 oxide cells both constants were a median 2% above those of a method in VASP, whose static constant erred by about 25% against measured oxides. That one was 1.6 to 1.8 times too high for five of nine films with much La or Zr, and only 0.4 to 0.6 of the four highest measured constants, those of Nb₂O₅, SrTa₂O₆, LaLuO₃ and a bismuth borate.", "electronic_dielectric_constant": 3.93, "static_dielectric_constant": 17.5, "mean_born_charges_e": {"Ga": 3.18, "O": -2.39, "Si": 3.73, "Ta": 6.16, "Ti": 5.04}}, "run_times": ["r²SCAN+rVV10 relaxation, perturbation theory with a field and Allen–Feldman sums in our DFT code (99 atoms): 546 s on 16 vCPUs (AMD EPYC)."]}